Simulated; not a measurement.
{"title": "A matched pair for the selective deposition of Mo: MoCp₂H₂, with BuSH as the inhibitor, on Mo(110) and on SiO₂", "precursor": "MoCp₂H₂ [bis(cyclopentadienyl)dihydridomolybdenum]", "inhibitor": "BuSH [butanethiol]", "co-reactant": "H₂ [hydrogen]", "series": ["Selective deposition: each precursor, after BuSH [butanethiol], on two surfaces. The first is bare Mo(110), and the second is amorphous SiO₂ with 4.1 OH per nm²", "Selective deposition: MoCp₂H₂ [bis(cyclopentadienyl)dihydridomolybdenum], after each inhibitor, on two surfaces. The first is bare Mo(110), and the second is amorphous SiO₂ with 4.1 OH per nm²"], "method": "Plane-wave PAW DFT, on periodic slabs. Learned potentials quenched any glass and proposed the poses and paths, and r²SCAN+rVV10 refined the lowest, so it gives the structures, bond lengths and charges. The other functionals' energies are single points on those structures, with hybrids only where the slab has a gap. A lower pose or path may exist, and only a few sorts of first reaction were searched. On a layer those were up to three sorts at what is left of the surface, and one attack on the inhibitor.", "known_errors": "Such calculations failed our test of whether they predict a measured selectivity. A kinetic rule, which we fixed beforehand, turned their energies into a call of growth on one surface, on the other, or with no selectivity. It was right for 22 of 50 published cases (44%), where always saying “no selectivity” is right for 25. Of the 25 selective cases it got 6 and had 3 backwards, and it called 9 of the other 25 selective. Where all the functionals agreed it was right for 19 of 38. On 24 further cases it got 11, as does that same guess. This tests the slabs, the energies and that rule together, and says nothing of any one energy's accuracy. The simpler comparisons of rates that are given here weren't tested themselves, and neither they nor the methods' agreement should be read as a forecast of whether or where a film grows. Each surface is one small, ideal patch, which is taken to stay as it is. A rate is that of the most reactive site that was found, however scarce, so a face with few such sites can seem as reactive as one with many. Steps, grain boundaries, dirt, later reactions, the precursor's decomposition in the gas and the growth of nuclei are left out, so a ratio of first steps' rates isn't a film's selectivity. This method's transition states missed our check against measurements: r²SCAN+rVV10 put 18 of 19, mostly of small molecules on silicon and metals, lower against the gas than experiments do, and was off by 0.38 eV on average (76% of their mean size, or 3.7 decades in a rate at 250 °C), and rev-vdW-DF2 by 0.30 eV (59%). A second check judged r²SCAN+rVV10's mean errors by pass marks that we fixed beforehand. Its measurements are mostly of small molecules, and its desorptions mostly of weakly bound ones, near 200 K. The 55 free-energy barriers to desorption from metals were 22% off, mostly too high, which passes, but is no better than guessing one value for all (rev-vdW-DF2 was 30% off, mostly too low, and misses). Without Au and Ag r²SCAN+rVV10's error is 32%, which would miss. The 31 on bare oxides and graphite were 18% off, which passes (rev-vdW-DF2 was 29% off, and misses). The 20 prefactors of desorption were 1.5 decades off, mostly too high, which only just passes, but is no better than guessing one value for all. The 16 free-energy barriers to a first reaction on metals were 26% off, mostly too low, which misses (rev-vdW-DF2 was 26% off, mostly too low, and misses). The 14 free-energy barriers to a layer's decomposition on metals were 51% off, mostly too high, which misses, and is no better than guessing one value for all (rev-vdW-DF2 was 50% off, and misses). The worst was four times too high, in a perfect layer that left its fragments no free site, and 3 more layers gave no value. The 10 chances that a precursor reacts at a collision were 4.2 decades off, too high in 8, which misses, and is no better than guessing one value for all (rev-vdW-DF2 was 4.0 decades off, too high in 8, and misses). About half of those references are our estimates from the dose that saturates a face, whereas the calculation is for its best site. The 12 chances that H₂ or CH₄ reacts at a collision with a metal were 1.6 decades off, too high in 12, which passes (rev-vdW-DF2 was 1.0 decades off, too high in 10, and passes). The 43 full layers' densities were 27% off, which misses. On metals the outcome was right for 42 of 43 molecules that react on heating, and 18 of 27 that leave whole, which misses. Another 5 of its slowest cases hadn't ended. No rate was checked for a precursor of Mo, Ru or Hf, on a native oxide, or for any precursor on a layer. The SiO₂ slab isn't in its lowest form. The values here count from the slab as it was prepared, unless they say otherwise.", "definitions": "Energies are electronic ones, in eV, with no zero-point term. A binding energy, a top and a reaction energy count from the surface and the molecule apart, and are negative where they lie lower. A reaction's top is its highest saddle, or what stands in for one, and its products may lie higher still. Its barrier is that top above the whole molecule's bound state, as it's given. No barrier was searched between that state and the gas or a path's start, so the desorption barrier is taken as the binding's size. A reaction's values are those of the site where its path was followed, and its product may lie lower at another. A table of the fastest reaction's rates takes each method's own fastest at each temperature. But on a layer each reaction's way in from the gas was followed too, and gives the top where it's the harder step. A layer's loss counts from the intact layer, with any co-reactant apart. It's that of one of the better-held molecules, so a weaker one may go sooner, and the last ones later. A method that has no value for it is given r²SCAN+rVV10's in the fates. Those and the uptakes are a freshly dosed layer's, before any co-reactant. A star marks what is bound to the surface, and ·H a molecule or ligand that has taken up a hydrogen.", "rates": {"about": "Rates are by transition-state theory, from each named method's energies on r²SCAN+rVV10's structures, with a value for each temperature. The spread is the range of the methods' logarithms. rev-vdW-DF2 and optB88-vdW are close kin, so their agreement shows little. Gases are ideal, with their translation, rigid rotation, symmetry number and spin. Calculated vibrations are r²SCAN+rVV10's harmonic ones, of the whole molecule and of the surface's light atoms that it engages. A small imaginary one counts as real, and any under 50 cm⁻¹ is raised to that. Estimated vibrations come from a rule of ours, which turns a gas's rigid motions into soft vibrations and is fitted to calculated ones, so their prefactors are only typical ones. On 919 calculated states, most of them outside that fit, it misses the free energy's thermal part by 12% on average (about 13-fold in a rate at 280 °C), and by far more with bulky ligands, so it's shifted to match a like calculated state where there is one. For a bulky precursor that is bonded or reacting on an insulator's layer, that shift instead comes from fits of ours to how tightly its structure is held, made on about 4,000 calculated states. With each face left out in turn, they miss those states' thermal part by 5% on average (about threefold in a rate at 250 °C). They're less sure in the most crowded states, and at a top that is no saddle. On a conductor's layer the same fits are used, and are less sure, since they were made on insulators. They're corrected there by half of their mean miss on the clean face, for that precursor or else for others. Every site is taken to cover 0.2 nm², to match the calculated one, to ignore its neighbours and to trap each molecule that strikes it while it's empty. Desorption follows from that by detailed balance. “At once” marks a constant over kT/h, about 10¹³ s⁻¹, where this theory fails and no spread is given. A reaction's rate is how fast an unreacted site is converted for good, if that were its only reaction. A product can fall back until its by-product leaves, or until a further step uses it up, which is assumed to take a second. Only the time that a site spends unreacted is counted, so a rate can exceed that step's. A layer's group that leaves as a molecule counts as lost only once it's in the gas. An H atom that splits off an arriving molecule on a metal is assumed not to return. The rate includes the wait for a molecule, so it can't exceed the collisions, and methods that all reach that limit may still differ on the barrier. Tunnelling, other conformers and a weakly bound molecule's free gliding are left out, so the spread isn't the whole error. These are single steps on an ideal face, and not rates of growth.", "celsius": [150, 250, 350], "pressures_Pa": {"precursor": 10, "inhibitor": 100, "co-reactant": 100}}, "surfaces": {"Mo(110)": {"is": "bare Mo(110)", "work_function_eV": {"r²SCAN+rVV10": 4.74}}, "SiO₂": {"is": "amorphous SiO₂ with 4.1 OH per nm²", "note": "This is one patch of 1.5 nm² of one glass, whose sites differ from each other and from other patches'. It has strained small rings, and hollows about 5 Å deep.", "slab's_band_edges_from_the_vacuum_eV": {"r²SCAN+rVV10": {"highest_filled": -8.15, "lowest_empty": -1.93}, "HSE06-D3(BJ)": {"highest_filled": -9.09, "lowest_empty": -1.75}}}}, "precursor_on_the_clean_surfaces": {"Mo(110)": {"cell": "1.12 nm², 64 atoms before the gas, 3×3 k-points and 510 eV", "doubts": ["Some of these results are doubtful; see the notes after them."], "whole_molecule": {"held_by": "4 bonds between its Mo and the face's Mo, 7 bonds between its C and the face's Mo and 2 bonds between its H and the face's Mo", "shortest_distances_Å": {"its Mo to the face's Mo": 2.64, "its C to the face's Mo": 2.18, "its H to the face's Mo": 1.93}, "its_most_stretched_bond": "Mo–C, by 85%", "bader_charge_of_the_bound_molecule_e": -1.65, "binding_energy_eV": {"r²SCAN+rVV10": -3.6, "rev-vdW-DF2": -3.22, "optB88-vdW": -3.04, "spread": "0.56 eV (16%)"}, "vibrations": "calculated", "desorption": {"log10_prefactor_per_second_at_250_C": 18.3, "log10_rate_constant_per_second": {"r²SCAN+rVV10": [-25.8, -17.3, -11.6], "rev-vdW-DF2": [-21.2, -13.6, -8.5], "optB88-vdW": [-19.2, -12.0, -7.1], "spread": [6.6, 5.3, 4.5]}}}, "fastest_reaction_by_r²SCAN+rVV10_at_250_C": {"equation": "MoCp₂H₂ → MoH(C₅H₅)₂* + H*", "doubts": ["Some of these results are doubtful; see the notes after them."], "sort": "scission of its Mo–H bond", "lengths_at_its_top_Å": {"Mo–H, parting": 1.85}, "bader_charge_of_the_gas's_atoms_at_its_end_e": -1.76, "reaction_energy_eV": {"r²SCAN+rVV10": -4.38, "rev-vdW-DF2": -3.92, "optB88-vdW": -3.73, "spread": "0.65 eV (15%)"}, "vibrations": "calculated", "log10_prefactor_per_second_at_250_C": 12.9, "notes_on_the_results": {"doubts": ["Another proposed path, which might be lower, came to nothing in DFT.", "Its saddle is very loose, or another motion's."]}}, "other_reactions": [{"equation": "MoCp₂H₂ → C₁₀H₁₁Mo* + H*, by C–H scission", "r²SCAN+rVV10": {"reaction_energy_eV": -3.77}}], "notes_on_the_results": {"doubts": ["The bound molecule has a bond far longer than in the gas (Mo–C, by 85%), so it's only loosely called whole. Its binding, and the barriers that count from it, are those of a molecule that has already opened or partly come apart."]}}, "SiO₂": {"cell": "1.45 nm², 101 atoms before the gas, 1×1 k-points and 540 eV", "whole_molecule": {"held_by": "3 dihydrogen bonds between its H and the face's H", "shortest_distances_Å": {"its H to the face's H": 1.71}, "bader_charge_of_the_bound_molecule_e": 0.11, "binding_energy_eV": {"r²SCAN+rVV10": -1.25, "rev-vdW-DF2": -1.16, "optB88-vdW": -1.42, "HSE06-D3(BJ)": -1.36, "ωB97M-V": -1.31, "spread": "0.26 eV (21%)"}, "vibrations": "calculated", "desorption": {"log10_prefactor_per_second_at_250_C": 17.3, "log10_rate_constant_per_second": {"r²SCAN+rVV10": [3.9, 6.5, 8.2], "rev-vdW-DF2": [5.0, 7.4, 9.0], "optB88-vdW": [1.9, 4.9, 6.9], "HSE06-D3(BJ)": [2.5, 5.4, 7.3], "ωB97M-V": [3.2, 5.9, 7.7], "spread": [3.1, 2.5, 2.1]}}}, "fastest_reaction_by_r²SCAN+rVV10_at_250_C": {"equation": "O–H* + MoCp₂H₂ → O–MoH(C₅H₅)₂* + H₂", "doubts": ["Some of these results are doubtful; see the notes after them."], "sort": "exchange of its H with the face's O–H", "lengths_at_its_top_Å": {"O–H, parting": 2.14, "Mo–H, parting": 2.48, "H–H, forming": 0.76, "Mo–O, forming": 2.92}, "reaction_energy_with_the_by_product_in_the_gas_eV": {"r²SCAN+rVV10": -0.87, "rev-vdW-DF2": -0.86, "optB88-vdW": -1.23, "HSE06-D3(BJ)": -0.81, "ωB97M-V": -0.92, "spread": "0.42 eV (48%)"}, "desorption_barrier_of_the_by_product_eV": {"r²SCAN+rVV10": 0.06, "rev-vdW-DF2": 0.06, "optB88-vdW": 0.08, "HSE06-D3(BJ)": 0.08, "ωB97M-V": 0.08, "spread": "0.02 eV"}, "vibrations": "calculated", "log10_prefactor_per_second_at_250_C": 13.0, "notes_on_the_results": {"doubts": ["Bonds changed as its surface was relaxed, so that may differ from its description."]}}, "other_reactions": [{"equation": "O–H* + MoCp₂H₂ → O–MoH₂(C₅H₅)* + CpH", "r²SCAN+rVV10": {"reaction_energy_with_the_by_product_in_the_gas_eV": 1.22}}]}}, "inhibitor_on_the_clean_surfaces": {"Mo(110)": {"cell": "1.12 nm², 64 atoms before the gas, 3×3 k-points and 510 eV", "whole_molecule": {"held_by": "2 bonds between its S and the face's Mo", "shortest_distances_Å": {"its S to the face's Mo": 2.42}, "bader_charge_of_the_bound_molecule_e": -0.24, "binding_energy_eV": {"r²SCAN+rVV10": -2.05, "rev-vdW-DF2": -1.85, "optB88-vdW": -1.84, "spread": "0.21 eV (10%)"}, "vibrations": "calculated", "desorption": {"log10_prefactor_per_second_at_250_C": 18.1, "log10_rate_constant_per_second": {"r²SCAN+rVV10": [-5.5, -0.9, 2.1], "rev-vdW-DF2": [-3.1, 1.0, 3.7], "optB88-vdW": [-2.9, 1.1, 3.8], "spread": [2.6, 2.0, 1.7]}}}, "fastest_reaction_by_r²SCAN+rVV10_at_250_C": {"equation": "BuSH → SBu* + H*, by S–H scission", "sort": "scission of its S–H bond", "lengths_at_its_top_Å": {"S–H, parting": 1.41}, "bader_charge_of_the_gas's_atoms_at_its_end_e": -1.1, "vibrations": "calculated", "log10_prefactor_per_second_at_250_C": 12.3}, "other_reactions": [{"equation": "BuSH → C₄H₉S* + H*"}, {"equation": "BuSH → C₄H₉S* + H*, by C–H scission"}]}, "SiO₂": {"cell": "1.45 nm², 101 atoms before the gas, 1×1 k-points and 540 eV", "whole_molecule": {"held_by": "2 hydrogen bonds between its S and the face's H", "shortest_distances_Å": {"its S to the face's H": 2.17}, "bader_charge_of_the_bound_molecule_e": 0.09, "binding_energy_eV": {"r²SCAN+rVV10": -0.94, "rev-vdW-DF2": -0.9, "optB88-vdW": -1.14, "HSE06-D3(BJ)": -1.03, "ωB97M-V": -0.94, "spread": "0.24 eV (26%)"}, "vibrations": "calculated", "desorption": {"log10_prefactor_per_second_at_250_C": 17.4, "log10_rate_constant_per_second": {"r²SCAN+rVV10": [7.6, 9.5, 10.8], "rev-vdW-DF2": [8.1, 9.9, 11.1], "optB88-vdW": [5.2, 7.5, 9.1], "HSE06-D3(BJ)": [6.5, 8.6, 10.0], "ωB97M-V": [7.6, 9.5, 10.8], "spread": [2.9, 2.4, 2.0]}}}, "fastest_reaction_by_r²SCAN+rVV10_at_250_C": {"equation": "OH* + BuSH → SBu* + H₂O", "sort": "condensation of its S–H with the face's O–H group", "lengths_at_its_top_Å": {"S–H, parting": 1.68, "Si–O, parting": 1.74, "H–O, forming": 1.16, "Si–S, forming": 2.47}, "desorption_barrier_of_the_by_product_eV": {"r²SCAN+rVV10": 0.2, "rev-vdW-DF2": 0.06, "optB88-vdW": 0.13, "HSE06-D3(BJ)": 0.06, "ωB97M-V": 0.17, "spread": "0.14 eV (70%)"}, "vibrations": "calculated", "log10_prefactor_per_second_at_250_C": 11.9}, "other_reactions": [{"equation": "BuSH → SBu* + H*, by S–H scission, opening one of the face's Si–O bonds", "notes_on_the_results": {"doubts": ["At 250 °C its product mostly falls back.", "A path with a saddle 0.12 eV lower was passed over, for its poorer product or its other stages."]}}]}}, "inhibitor_layers": {"Mo(110)": {"form": "a layer of C₄H₉S from BuSH, held by S–Mo bonds (BuSH → C₄H₉S* + ½ H₂)", "molecules_in_the_cell": 9, "molecules_per_nm2": 5.9, "height_Å": 7.8, "bonds_to_the_face": {"S–Mo": {"for_each_molecule": 3.0, "mean_Å": 2.52}}, "share_of_the_face_hidden_from_above": 1.0, "widest_opening_from_above_Å": 0.0, "widest_opening_with_one_missing_Å": 0.5, "energy_of_adding_the_first_eV": {"r²SCAN+rVV10": -3.02, "rev-vdW-DF2": -2.81, "optB88-vdW": -2.8, "spread": "0.22 eV (7%)"}, "loss_by_heat": {"equation": "C₄H₉S* → C₄H₉* + S*", "doubts": ["Some of these results are doubtful; see the notes after them."], "reaction_energy_eV": {"r²SCAN+rVV10": -0.21, "rev-vdW-DF2": -0.24, "optB88-vdW": -0.14, "spread": "0.10 eV (48%)"}, "vibrations": "calculated and estimated", "notes_on_the_results": {"doubts": ["By r²SCAN+rVV10 at 250 °C its product mostly falls back, so its rate of crossing is an upper limit on its decomposing by this path.", "In C₄H₉S* → C₄H₉* + S* nothing was followed to the gas. Its products were reached by no joined path, and may still lie far above their lowest places. So the molecule may decompose nearly as fast as it crosses that top.", "Its reaction energy is that of a lower form of the product, to which no way was calculated.", "The layer is crowded, in that its weakest molecule gains 0.7 eV less than a lone one in r²SCAN+rVV10. Any one molecule's loss can relieve that, so a fast loss may only thin the layer."]}}, "loss_by_H₂": {"equation": "C₄H₉S* + H₂ → BuSH + H*", "doubts": ["Some of these results are doubtful; see the notes after them."], "reaction_energy_with_the_by_product_in_the_gas_eV": {"r²SCAN+rVV10": 1.88, "rev-vdW-DF2": 1.78, "optB88-vdW": 2.0, "spread": "0.22 eV (12%)"}, "vibrations": "calculated", "log10_rate_per_molecule_per_second": {"r²SCAN+rVV10": [-17.1, -10.2, -5.9], "rev-vdW-DF2": [-13.7, -7.8, -4.8], "optB88-vdW": [-15.5, -9.7, -6.6], "spread": [3.4, 2.4, 1.8]}, "notes_on_the_results": {"doubts": ["Its path passes through a minimum at -1.18 eV in r²SCAN+rVV10, and its rate includes the wait there, with another state's vibrations standing in for that minimum's.", "Its saddle is that of one stage of the reaction, and wasn't joined to the reactants and the product, so a higher one may lie on the way.", "The saddle relaxes back to a split H₂, whose energy is known only in r²SCAN+rVV10. The other methods' rates shift that by their median difference in 35 like losses on this face.", "This is of H₂'s binding. No bound state of the whole molecule was found.", "The layer is crowded, in that its weakest molecule gains 0.7 eV less than a lone one in r²SCAN+rVV10. Any one molecule's loss can relieve that, so a fast loss may only thin the layer."]}}}, "SiO₂": {"form": "a layer of C₄H₉S from BuSH, held by S–Si bonds, in place of some of the face's OH (BuSH + OH* → C₄H₉S* + H₂O)", "molecules_in_the_cell": 5, "molecules_per_nm2": 3.4, "height_Å": 3.5, "bonds_to_the_face": {"S–Si": {"for_each_molecule": 1.0, "mean_Å": 2.11}}, "share_of_the_face_hidden_from_above": 0.94, "widest_opening_from_above_Å": 1.6, "widest_opening_with_one_missing_Å": 2.4, "face's_protons_left_in_the_cell": {"O–H": 1}, "energy_of_adding_the_first_eV": {"r²SCAN+rVV10": 0.24, "rev-vdW-DF2": 0.19, "optB88-vdW": 0.06, "HSE06-D3(BJ)": 0.06, "ωB97M-V": 0.2, "spread": "0.18 eV (75%)"}, "notes_on_the_results": {"doubts": ["By r²SCAN+rVV10 this form wouldn't be taken up in 100 s at 100 Pa and then stay for a second, between 100 and 300 °C, so the layer may not form.", "At 200 °C, with the inhibitor at 100 Pa and what it gives off at 0.1 Pa, this layer's free energy is about 1.7 eV a cell above that of the clean face, by r²SCAN+rVV10 and a lone molecule's thermal terms. So it would fill only with more of the inhibitor, or less of that gas."]}}}, "precursor_on_a_full_layer": {"Mo(110)": {"note": "These take the layer as given, though r²SCAN+rVV10 doesn't show it to stay at 150 or 250 or 350 °C.", "cell": "1.54 nm², with 214 atoms in the slab and its layer, 2×2 k-points and a cutoff of 510 eV", "whole_molecule": {"held_by": "no bond or hydrogen bond, going by distances", "shortest_distances_Å": {"its H to an inhibitor's H": 2.19}, "height_of_its_Mo_above_the_undisturbed_layer's_highest_heavy_atom_Å": 4.1, "bader_charge_of_the_bound_molecule_e": 0.0, "binding_energy_eV": {"r²SCAN+rVV10": -0.41, "rev-vdW-DF2": -0.35, "optB88-vdW": -0.53, "spread": "0.18 eV (44%)"}, "vibrations": "estimated", "desorption": {"log10_rate_constant_per_second": {"r²SCAN+rVV10": ["at once", "at once", "at once"], "rev-vdW-DF2": ["at once", "at once", "at once"], "optB88-vdW": [12.1, 13.0, "at once"]}}}}, "SiO₂": "It wasn't calculated, since this layer isn't shown to stay at any of these temperatures, by any of the methods."}, "precursor_on_a_layer_with_one_molecule_missing": {"Mo(110)": {"note": "These take the layer as given, though r²SCAN+rVV10 doesn't show it to stay at 150 or 250 or 350 °C.", "cell": "1.54 nm², with 200 atoms in the slab and its layer, 2×2 k-points and a cutoff of 510 eV", "whole_molecule": {"held_by": "no bond or hydrogen bond, going by distances", "shortest_distances_Å": {"its H to an inhibitor's H": 2.09}, "height_of_its_Mo_above_the_undisturbed_layer's_highest_heavy_atom_Å": 3.3, "bader_charge_of_the_bound_molecule_e": 0.0, "binding_energy_eV": {"r²SCAN+rVV10": -0.49, "rev-vdW-DF2": -0.48, "optB88-vdW": -0.72, "spread": "0.24 eV (49%)"}, "vibrations": "estimated", "desorption": {"log10_rate_constant_per_second": {"r²SCAN+rVV10": [12.5, "at once", "at once"], "rev-vdW-DF2": [12.6, "at once", "at once"], "optB88-vdW": [9.8, 11.2, 12.1], "spread": [2.8, null, null]}}}}, "SiO₂": "It wasn't calculated, since this layer isn't shown to stay at any of these temperatures, by any of the methods."}, "comparison": {"about": "These are calculated steps on ideal slabs, and no forecast of whether or where a film grows, even where the methods agree. A rule that we built on such steps called 22 of 50 published cases of selective deposition rightly (44%), where always saying “no selectivity” gets 25. What follows comes from the same states as the rates above. The precursor's uptake is how often an empty site gains it for at least a second. Where the bound molecule stays that long, every collision is assumed to count, less any that a calculated saddle before that state turns back. Otherwise it's the collisions times the chance of its likeliest reaction that leaves its central atom there. It has a range where a product can fall back or carry that atom off, or where the whole molecule, if it ignored its neighbours, would fill most sites but leaves within a second, as the further step that uses that state up takes a second or no time. Where r²SCAN+rVV10 has a by-product leave within that second, its calculated exit is the further step, and gives no range. By our own criterion the inhibitor stays where a lone molecule takes the layer's form within 100 s at 100 Pa, and then can't return to the gas within a second. A form that loses an H to a metal, or an acidic one to a bare metallic nitride's N or a metal's adsorbed O (whose hop to the metal is assumed), stays instead unless it's over 0.2 eV uphill in free energy, with that H adsorbed or gone as H₂ at 0.1 Pa, and always where we lack the H's energy. The layer is then taken to be complete, unless heat removes one of its molecules, or takes one over the top of a scission on a metal (other than a β hydrogen's), within a second, which may only thin it, and the precursor then has no rate. Nor has it where a form that wouldn't last crosses such a top, or loses one of two fragments other than H, sooner than it returns to the gas. Otherwise, where no form stays the surface is taken to be clean, though a few molecules may still break there, and where only another form does, whose layer wasn't calculated, the precursor has no rate. A layer is full by our own cut-off on what a further molecule gains, and a missing molecule's site is as it was before the inhibitor came. Further bonds, cross-links and reactions of a molecule's leftover ligands are left out, and only a few sorts of loss were searched. A form that has given off a by-product is assumed not to return, though on a hydroxylated oxide it might, by taking a neighbouring OH's proton.", "the_inhibitor's_fate": {"Mo(110)": {"r²SCAN+rVV10": ["thins or decomposes", "thins or decomposes", "thins or decomposes"], "rev-vdW-DF2": ["thins or decomposes", "thins or decomposes", "thins or decomposes"], "optB88-vdW": ["thins or decomposes", "thins or decomposes", "thins or decomposes"]}, "SiO₂": {"r²SCAN+rVV10": ["reacts too slowly to stay", "reacts too slowly to stay", "reacts too slowly to stay"], "rev-vdW-DF2": ["reacts too slowly to stay", "reacts too slowly to stay", "reacts too slowly to stay"], "optB88-vdW": ["reacts too slowly to stay", "reacts too slowly to stay", "reacts too slowly to stay"], "HSE06-D3(BJ)": ["reacts too slowly to stay", "reacts too slowly to stay", "reacts too slowly to stay"], "ωB97M-V": ["reacts too slowly to stay", "reacts too slowly to stay", "reacts too slowly to stay"]}}, "log10_of_the_precursor's_uptake_on_Mo(110)_over_that_on_SiO₂": {"without the inhibitor": {"r²SCAN+rVV10": ["0.0 to 7.5", 6.9, 6.5], "rev-vdW-DF2": ["4.5 to 7.5", 6.9, 6.5], "optB88-vdW": ["0.0 to 2.9", 3.2, 3.4], "spread": [4.6, 3.7, 3.1]}}, "at_250_C": {"without the inhibitor": "By r²SCAN+rVV10, on Mo(110) the precursor binds by 3.6 eV and stays, and is assumed to be taken up at every collision, which is an upper limit, as any barrier on its way in is left out. On Mo(110) its bound state already has a bond far longer than in the gas, and so is partly reacted. On SiO₂ the precursor is taken up by reacting (O–H* + MoCp₂H₂ → O–MoH(C₅H₅)₂* + H₂), at about 10^-3 s⁻¹. Its calculated uptake is at least tenfold faster on Mo(110) by all 3 methods. It's over 1 s⁻¹ on both by optB88-vdW."}}, "run_times": {"about": "Measured hours of all the calculations that this pair draws on, most of which other records share. A card is a GPU.", "programs": ["dft", "dft", "PET-MAD-S 1.6.0", "simple-dftd3 1.7"], "r²SCAN+rVV10": {"core_hours": 2234.48}, "rev-vdW-DF2": {"core_hours": 285.18}, "optB88-vdW": {"core_hours": 290.35}, "HSE06-D3(BJ)": {"core_hours": 2.06, "card_hours": 0.15}, "ωB97M-V": {"core_hours": 3.47, "card_hours": 0.32}, "searches, and other runs": {"core_hours": 789.73, "card_hours": 0.31}}}